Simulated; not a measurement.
{"formula": "Bi2W2O9", "space_group": "Pbcn", "property": "elastic stiffness", "method": {"name": "r²SCAN, from the stresses under strains of about 1% with the atoms relaxed, at 0 K", "program": "dft", "known_error": "In our tests of r²SCAN on semiconductors and insulators without moments, the bulk modulus was typically 6% from the measured one (167 crystals), and the shear modulus 4%, mostly too high (57)."}, "notes": ["The constants are the independent ones, in Voigt's notation, with x along a and y in the plane of a and b.", "The first three moduli are a polycrystal's, as Hill's means of Reuss's and Voigt's bounds, and they give the sound speeds and the Debye temperature. The hydrostatic bulk modulus is a single crystal's, in the limit of zero pressure. The minimum conductivity is Cahill's estimate of what vibrations alone would carry in the same solid fully disordered, at high temperature, and isn't the crystal's.", "An elastically stable crystal can still have unstable vibrations.", "The values leave out spin–orbit coupling."], "structure": {"cell": {"a": 23.836, "b": 5.436, "c": 5.458}, "sites": [["Bi", "8d", 0.1963, 0.2282, 0.1342], ["W", "8d", 0.0764, 0.2543, 0.6666], ["O", "4c", 0, 0.6911, 0.25], ["O", "8d", 0.0655, 0.0424, 0.4254], ["O", "8d", 0.0879, 0.4694, 0.9937], ["O", "8d", 0.1515, 0.1809, 0.7268], ["O", "8d", 0.2498, 0.012, 0.4141]], "relaxed_in": "r²SCAN", "starting_structure": "a measured one from the Crystallography Open Database"}, "values": {"bulk_modulus_GPa": 68.5, "shear_modulus_GPa": 52.3, "young_modulus_GPa": 125, "poisson_ratio": 0.2, "elastically_stable": true, "elastic_constants_GPa": {"C11": 140, "C12": 56.5, "C13": 26.1, "C22": 151, "C23": 18.5, "C33": 130, "C44": 42.5, "C55": 52.6, "C66": 64.4}, "density_g_per_cm3": 8.73, "hydrostatic_bulk_modulus_GPa": 67.7, "bulk_modulus_bounds_GPa": [67.7, 69.2], "shear_modulus_bounds_GPa": [51.4, 53.2], "universal_anisotropy_index": 0.2, "bulk_over_shear_modulus": 1.31, "young_moduli_along_x_y_z_GPa": [116, 128, 124], "linear_compressibilities_along_x_y_z_per_TPa": [4.27, 4.25, 6.26], "longitudinal_sound_speed_km_per_s": 3.98, "transverse_sound_speed_km_per_s": 2.45, "mean_sound_speed_km_per_s": 2.7, "debye_temperature_K": 337, "minimum_lattice_thermal_conductivity_W_per_m_K": 0.87}, "ground_state": {"method": "r²SCAN", "program": "dft", "energy_above_hull_meV_per_atom": 0, "magnetic_order": "none"}, "notes_on_the_results": {"notes": ["The remaining notes are on the crystal's structure and ground state.", "The crystal's relaxation began in space group Pna2_1 with 52 atoms in the primitive cell, and ended within 0.03 Å of the higher symmetry of space group Pbcn.", "Without spin–orbit coupling, a wide gap in r²SCAN of an oxide of Bi is typically within about 10% of the measured edge of absorption."]}, "run_times": {"this_property": ["r²SCAN relaxation in a fixed cell for the elastic constants, 7 runs (52 atoms, 30 k-points): from 34 s (1 step) to 4.2 min (8 steps) on 16 vCPUs (AMD EPYC), summing to 17 min."]}}